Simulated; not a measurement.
{"formula": "PdGa5", "space_group": "I4/mcm", "property": "Seebeck coefficient against doping and temperature", "of": {"carriers": "electrons"}, "method": {"name": "Boltzmann equation at a constant relaxation time, on HSE06's bands with spin–orbit coupling, as our own script fitted them to its levels and r²SCAN's", "program": "The DFT code and BoltzTraP2 26.3.1", "known_error": "In our tests on five undoped semimetals at 300 K, it had the wrong sign in two, and missed the measured coefficients by 8 to 79 μV/K, while it gave another, Fe₂VAl, a false gap of about 1 eV. In later tests with the DFT code on ScAs and WSi₂, whose bands overlap by over 1 eV, it had the right signs, and missed their small coefficients by up to 7 μV/K. Our only test on a doped crystal whose bands overlap by over 0.1 eV in r²SCAN was Cu₃SbSe₄, which is really a semiconductor, and there it missed measured coefficients by up to 370 μV/K."}, "notes": ["Each mass is that of one parabolic band with as many electrons and the same conductivity or Seebeck coefficient. Those are of the electrons alone, and count the undoped crystal's own among them.", "The values without an axis are for grains of all orientations side by side.", "While one sign of carrier conducts, the coefficient depends on how the relaxation time changes with energy, and not on its length. The second set of values has scattering in proportion to the density of states, which in doped crystals missed measurements by more, nearly always falling short, and sometimes had the wrong sign. Among undoped semimetals it had the measured sign in CoSi, NbP, NbAs, TaAs and ScAs, but on r²SCAN's bands not in Fe₂VAl.", "Doping only moves the Fermi level in the static crystal's bands, which is crude at 10²¹ per cm³. Phonon drag and polarons are left out, and whether the crystal can be so doped or so heated isn't calculated."], "caution": "Some of these results are doubtful; see the notes after them.", "values": {"seebeck_coefficient_microvolt_per_K": null}, "structure": {"cell": {"a": 6.434, "c": 9.916}, "sites": [["Pd", "4a", 0, 0, 0.25], ["Ga", "4c", 0, 0, 0], ["Ga", "16l", 0.1453, 0.6453, 0.1395]], "relaxed_in": "r²SCAN", "starting_structure": "a measured one from the Crystallography Open Database"}, "ground_state": {"method": "r²SCAN", "program": "dft", "energy_above_hull_meV_per_atom": 12, "magnetic_order": "none"}, "notes_on_the_results": {"notes": ["The fit to HSE06's levels misses by more than our check allows. The interpolation misses further points by about 30 meV, which is more than our check allows. So the figures are only a guide, and aren't counted as this crystal's values.", "The bands are r²SCAN's, corrected by a fit to HSE06's own levels at 59 k-points. Near the edges the fit misses a point that is left out of it by about 37 meV, on average.", "The bands have an overlap of 1.12 eV, against an overlap of 1.01 eV in r²SCAN with spin–orbit coupling. A narrow gap or an overlap can change much with the method, and these results with it. HSE06 was made self-consistent on a thin k-mesh, which can widen a narrow gap by about 0.05 eV.", "Within 0.3 eV of their bottom, the conduction bands have minima at a point near k = (0.35, 0, 0.4) (8 valleys), at a point near k = (0.14, 0, 0.44) (8 valleys, 0.01 eV higher), at a point near k = (0, 0, 0.47) (2 valleys, 0.08 eV higher), at a point near k = (0.4, 0.4, 0) (4 valleys, 0.08 eV higher) and further off at other points. Here k is in the reciprocal axes of the conventional cell. Valleys with a barrier of under 15 meV between them count as one.", "BoltzTraP2 interpolated the bands from 674 k-points that symmetry leaves distinct, and misses further points in and around the overlap by about 30 meV.", "If the real crystal has a gap, even HSE06 may leave it too narrow or closed, since the structure was relaxed without one, which can move the bonds that set it.", "The undoped crystal's own electrons and holes change the coefficient by 10 μV/K or more up to 10²¹ per cm³ at 300 K, up to 10²¹ at 600 K and up to 10²¹ at 900 K, and the second set's often at heavier doping and lower temperature too. Those values hang on the overlap, and on giving electrons and holes the same relaxation time.", "The undoped values hang on the overlap, and the coefficient above all on the assumption that electrons and holes have the same relaxation time.", "The highest power factor is sought among the dopings of 10¹⁷ to 10²¹ per cm³ that give the coefficient the carriers' own sign, and leave the Fermi level within 0.5 eV of the overlap. At 300, 600 and 900 K it is still rising at one of those limits. At 300, 600 and 900 K its coefficient is under 100 μV/K in size, so the carriers' own conduction of heat would leave a poor thermoelectric."]}, "run_times": {"this_property": ["r²SCAN+SOC single point with band energies, 12 runs (12 atoms, 245 k-points): from 16 s (bands at 5 k-points) to 59 s (bands at 81 k-points) on 16 vCPUs (AMD EPYC), summing to 7.5 min.", "Gaussian-process model of a hybrid's correction to the bands, 5 runs: 1 to 2 s each on 4 vCPUs (Intel Xeon), summing to 7 s.", "HSE06+SOC single point with band energies, 4 runs (12 atoms, 16 k-points, light settings): from 8.8 min (bands at 12 k-points) to 12 min (bands at 18 k-points) on 16 vCPUs (AMD EPYC), summing to 40 min.", "BoltzTraP2, band interpolation and Boltzmann transport (12 atoms, 12 bands, 674 irreducible k-points): 17 s on 4 vCPUs (Intel Xeon).", "BoltzTraP2, band interpolation and search for valleys (12 atoms, 12 bands, 674 irreducible k-points): 13 s on 4 vCPUs (Intel Xeon).", "Together these used 13 vCPU-hours."]}}